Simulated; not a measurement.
{"formula": "Ti6Sn5", "space_group": "P6_3/mmc", "property": "a calculation that gave no result", "of": {"calculation": "a swap", "settings": {"elements": "metals"}}, "method": {"name": "a swap, for the crystal as relaxed in r²SCAN", "program": "dft"}, "caution": "The crystal's structure or ground state is in some doubt; see the notes after the results.", "structure": {"cell": {"a": 9.265, "c": 5.7}, "sites": [["Ti", "6g", 0.5, 0, 0], ["Ti", "6h", 0.1561, 0.3122, 0.25], ["Sn", "2a", 0, 0, 0], ["Sn", "2c", "1/3", "2/3", 0.25], ["Sn", "6h", 0.7954, 0.5908, 0.25]], "relaxed_in": "r²SCAN", "starting_structure": "a measured one from the Crystallography Open Database"}, "ground_state": {"method": "r²SCAN", "program": "dft", "energy_above_hull_meV_per_atom": 0, "magnetic_order": "antiferromagnetic", "kind_of_order_is_decided_in_this_method": false}, "notes_on_the_results": {"notes": ["It was stopped before it finished.", "The remaining notes are on the crystal's structure and ground state.", "Learned potentials relaxed some other structures of this formula and put them higher, and DFT didn't calculate them, so one may still be lower.", "The magnetic order is undecided, since the lowest states are too close to rank with confidence. DFT often gives a metal weak moments that the real one lacks, so this one's may not be real."]}, "run_times": {"this_calculation": ["The learned potential PET-OMat, relaxations of a supercell with an antisite pair (88 atoms, 48 defect positions): 74 s on 16 vCPUs (Intel Xeon).", "r²SCAN relaxation in a fixed cell, 15 runs (88 atoms, 16 k-points, spin-polarised): from 50 min (3 steps) to 4.7 h (5 steps) on 16 vCPUs (AMD EPYC), summing to 40 h.", "r²SCAN relaxation in a fixed cell, 6 runs (88 atoms, 16 k-points, spin-polarised): from 1.9 h (4 steps) to 4.8 h (7 steps) on 32 vCPUs (AMD EPYC), summing to 20 h.", "r²SCAN relaxation in a fixed cell, with its SCF unconverged, 13 runs (88 atoms, 16 k-points, spin-polarised): from 62 min to 4.4 h (3 steps) on 16 vCPUs (AMD EPYC), summing to 26 h.", "r²SCAN single point, 10 runs (spin-polarised): from 7.5 min (44 atoms, 32 k-points) to 2.6 h (88 atoms, 16 k-points) on 16 vCPUs, summing to 13 h.", "r²SCAN single point, 13 runs (88 atoms, 16 k-points, spin-polarised): 53 min to 4.9 h each on 32 vCPUs, summing to 38 h.", "r²SCAN single point, with its SCF unconverged, 17 runs (88 atoms, 16 k-points, spin-polarised): 50 min to 3.2 h each on 16 vCPUs (AMD EPYC), summing to 31 h.", "r²SCAN relaxation in a fixed cell, out of memory, 4 runs (88 atoms, 16 k-points, spin-polarised): 7 to 10 s each on 32 vCPUs (AMD EPYC), summing to 35 s.", "r²SCAN single point, out of memory (88 atoms, 16 k-points, spin-polarised): 5 s on 16 vCPUs (AMD EPYC).", "r²SCAN single point, out of memory (88 atoms, 16 k-points, spin-polarised): 9 s on 32 vCPUs (AMD EPYC).", "r²SCAN relaxation in a fixed cell, unfinished (88 atoms, 16 k-points, spin-polarised): 5.2 h on 16 vCPUs (AMD EPYC).", "r²SCAN single point, unfinished (88 atoms, 16 k-points, spin-polarised): 5.0 h on 16 vCPUs (AMD EPYC).", "Together these used 3771 vCPU-hours."]}}